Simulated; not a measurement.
{"formula": "Zr5In", "space_group": "P-62m", "property": "optical response and colour of a metal", "method": {"name": "r²SCAN", "program": "dft", "known_error": "In our tests on 21 metals, its reflectance near 633 nm missed the measured one by 4 percentage points in the median, but by 19 to 28 in copper, TiN and AuAl₂, and in an earlier test by 38 in VN."}, "notes": ["The spectrum is that of independent particles, without local fields or spin–orbit coupling. The free electrons' damping isn't calculated, but taken as 0.1 eV. The transitions between bands are smeared by 0.1 eV, and their lifetimes, which would smooth peaks and dips, are left out.", "A reflectance is a flat surface's at normal incidence, and the colour is that of its mirror reflection in daylight. They and ε are means over polarisations. The film is free-standing and has that mean ε, and the sunlight is AM1.5G. The sphere is far smaller than the wavelength, and a value for a range is a mean over photon energy.", "The lowest plasmon is taken as the first energy at which ε₁ rises through zero with an ε₂ under 2, or under 5 if that zero is sharp. The strongest peak of energy loss can lie far higher. Over 8 eV ε₁ often grazes zero, so the plasmon can be many eV wide, and another zero could have counted. Its energy hasn't been tested against measurement."], "caution": "The crystal's structure or ground state is in some doubt; see the notes after the results.", "structure": {"cell": {"a": 5.546, "c": 5.186}, "sites": [["Zr", "2c", "1/3", "2/3", 0], ["Zr", "3g", 0.3229, 0, 0.5], ["In", "1a", 0, 0, 0]], "relaxed_in": "r²SCAN", "starting_structure": "a calculated one from the Open Quantum Materials Database"}, "values": {"unscreened_plasma_energy_of_free_electrons_eV": 2.46, "least_unscreened_plasma_energy_over_polarisations_eV": 2.29, "polarisation_of_plasmon_and_onset": "along c", "lowest_plasmon_eV": 16.2, "interband_onset_eV": null, "reflectance_percent": {"450 nm": 55, "550 nm": 59, "633 nm": 62, "650 nm": 62}, "permittivity_at_633_nm": {"ε1": -5.3, "ε2": 27}, "interband_ε2": {"0.5 eV": 57, "0.75 eV": 68, "1 eV": 51, "1.25 eV": 45, "1.5 eV": 36, "2 eV": 26, "3 eV": 15, "5 eV": 7.7}, "plasmonic_quality_−ε1/ε2_at_633_nm": 0.2, "colour_CIELAB": {"L*": 82, "a*": 0, "b*": 4, "C*": 4}, "sunlight_absorbed_by_an_opaque_piece_percent": 38, "daylight_through_a_10_nm_film_percent": 19, "width_of_hyperbolic_range_eV": 0.0, "absorption_of_a_small_sphere_in_water_um2_per_um3": {"400 to 700 nm": 14, "700 to 1350 nm": 3.6}, "mean_interband_ε2_from_800_to_2500_nm": 52}, "ground_state": {"method": "r²SCAN", "program": "dft", "energy_above_hull_meV_per_atom": 64, "magnetic_order": "none"}, "notes_on_the_results": {"notes": ["The free electrons' plasma energy is 2.46 eV (2.3 across c and 2.8 along c). The plasmon is given for light polarised along c, where the crystal conducts best. That polarisation's ε₁ first rises through zero at 0.29 eV, but with an ε₂ of 62 that is too damped to count as a plasmon. The lowest zero that is sharp, or has little loss, is the plasmon at 16.20 eV.", "Up to 8 eV, the mean ε₂ of the transitions between bands has local peaks of 70 at 0.7 eV and 4.7 at 7.2 eV. For light polarised along c, the ε₂ of the transitions between bands is already over 1 at 0.3 eV, the lowest energy that is looked at, so no onset is given. A clear window, in which it stays under 1 just above the plasmon, is looked for only where the plasmon lies under 5 eV.", "At 633 nm, by axis, ε is −1.3 + 26i across c and −13 + 28i along c. Depending on the polarisation, it reflects 59% across c and 69% along c, a contrast of 10 points.", "The absorption of a small sphere of it in water has no strong, clear peak between 0.5 and 5 eV, but rises to 69 μm² per μm³ by 5 eV. The sphere's plasmon needs ε₁ near −3.5 and a small ε₂.", "From 1.37 eV to 1.57 eV, ε₁ is negative for one polarisation and positive for another, and that is the widest of several such stretches. But to count as hyperbolic it has to be larger in size than ε₂ in both, and no such range is 0.05 eV wide. Within that stretch it comes nearest at 1.48 eV, where ε is −2.3 + 35i across c and 2.2 + 40i along c.", "The remaining notes are on the crystal's structure and ground state.", "Another structure of this formula, one from Alexandria in space group Cmmm, lies 34 meV per atom below the crystal."]}, "run_times": {"this_property": ["r²SCAN single point with independent-particle optics (6 atoms, 576 k-points, 103 bands, k·p interpolation between the k-points): 80 s on 4 vCPUs (Intel Xeon)."]}}